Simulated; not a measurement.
{"formula": "CeCrTiO6", "space_group": "P4_2nm", "property": "effective masses", "method": {"name": "r²SCAN+U without spin–orbit coupling or phonons, as the bare bands' conductivity masses, averaged over each edge's carriers at 300 K", "program": "The DFT code and BoltzTraP2 26.3.1"}, "notes": ["A carrier's mass is the harmonic mean over directions.", "The distance to the next band is the least at one k-point, among the states within 0.1 eV of the edge.", "A density-of-states mass is that of one band with both spins which would hold as many carriers.", "The moments are held in their order, which a real crystal may have lost at 300 K. Another order, even of nearly the same energy, can halve or double a heavy mass.", "These masses can depend strongly on the U, and with the same U two codes differed by a quarter in one of our tests. Real carriers in such a crystal may hop as small polarons, which are left out.", "The remaining notes are on the crystal's structure and ground state.", "r²SCAN+U can choose the wrong magnetic order, or give one to a crystal that really has none."], "caution": "Some of these results are doubtful; see the notes after them.", "structure": {"cell": {"a": 4.7, "c": 9.52}, "sites": [["Ce", "2a", 0, 0, 0], ["Cr", "2a", 0, 0, 0.3284], ["Ti", "2a", 0, 0, 0.6618], ["O", "4c", 0.1748, 0.1748, 0.494], ["O", "4c", 0.2094, 0.2094, 0.1848], ["O", "4c", 0.2161, 0.2161, 0.8111]], "relaxed_in": "r²SCAN+U (U = 1 eV on Ce, 1 eV on Cr and 1.4 eV on Ti)", "starting_structure": "a calculated one from the Alexandria database"}, "values": {"electron_mass_mₑ": 5.5, "electron_masses_by_direction_mₑ": {"in the ab plane": 3.9, "along c": 42}, "electron_density_of_states_mass_mₑ": 6.1, "effective_density_of_conduction_states_at_300_K_per_cm3": 3.8e+20, "conduction_bottom_at": "Γ", "distance_to_the_next_conduction_band_of_its_spin_eV": 0.0, "distance_to_the_conduction_bottom_of_the_other_spin_eV": 1.51, "hole_mass_mₑ": 3.7, "hole_masses_by_direction_mₑ": {"in the ab plane": 4.3, "along c": 2.9}, "hole_density_of_states_mass_mₑ": 4.8, "effective_density_of_valence_states_at_300_K_per_cm3": 2.6e+20, "valence_top_at": "Γ", "distance_to_the_next_valence_band_of_its_spin_eV": 0.0, "distance_to_the_valence_top_of_the_other_spin_eV": 0.17}, "ground_state": {"method": "r²SCAN+U", "program": "dft", "energy_above_hull_meV_per_atom": 182, "magnetic_order": "ferromagnetic"}, "notes_on_the_results": {"notes": ["The gap of these bands, 0.53 eV, is well under HSE06's, 1.70, but HSE06 can overstate the gaps of such compounds, so either may be the nearer.", "The real crystal may be a metal, without these band edges.", "The conduction band may be cerium's 4f, which r²SCAN misplaces.", "The remaining notes are on the crystal's structure and ground state.", "In our tests on oxides of tetravalent or pentavalent Cr, so narrow a gap in r²SCAN with a U was typically a quarter of HSE06's. So it may be several times too narrow, though the only one that we could set against measurement was too wide."], "on_the_method": {"known_error": "We have no test on magnets or on bands as narrow as its electrons' and holes', whose masses depend strongly on the functional and the U, and whose real carriers often hop as small polarons."}}, "run_times": {"this_property": ["r²SCAN+U single point with band energies, 5 runs (18 atoms, 196 k-points, spin-polarised): from 42 s (bands at 219 k-points) to 2.9 min (bands at 213 k-points) on 16 vCPUs, summing to 7.8 min.", "r²SCAN+U single point with band energies (18 atoms, 196 k-points, bands at 1 k-point, spin-polarised): 85 s on 4 vCPUs (Intel Xeon).", "BoltzTraP2, band interpolation and Boltzmann transport (18 atoms, 10 bands, 440 irreducible k-points): 6 s on 4 vCPUs (Intel Xeon).", "Together these used 2.2 vCPU-hours."]}}